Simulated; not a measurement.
{"formula": "La2Ni4As3P", "space_group": "P-4m2", "property": "optical response and colour of a metal", "method": {"name": "r²SCAN", "program": "dft", "known_error": "In our tests on 21 metals, its reflectance near 633 nm missed the measured one by 4 percentage points in the median, but by 19 to 28 in copper, TiN and AuAl₂, and in an earlier test by 38 in VN."}, "notes": ["The spectrum is that of independent particles, without local fields or spin–orbit coupling. The free electrons' damping isn't calculated, but taken as 0.1 eV. The transitions between bands are smeared by 0.1 eV, and their lifetimes, which would smooth peaks and dips, are left out.", "A reflectance is a flat surface's at normal incidence, and the colour is that of its mirror reflection in daylight. They and ε are means over polarisations. The film is free-standing and has that mean ε, and the sunlight is AM1.5G. The sphere is far smaller than the wavelength, and a value for a range is a mean over photon energy.", "r²SCAN misplaces the f levels of La, so the transitions from or to them are unreliable.", "The lowest plasmon is taken as the first energy at which ε₁ rises through zero with an ε₂ under 2, or under 5 if that zero is sharp. The strongest peak of energy loss can lie far higher. Over 8 eV ε₁ often grazes zero, so the plasmon can be many eV wide, and another zero could have counted. Its energy hasn't been tested against measurement."], "structure": {"cell": {"a": 4.214, "c": 9.377}, "sites": [["La", "2g", 0, 0.5, 0.2516], ["Ni", "1a", 0, 0, 0], ["Ni", "1b", 0.5, 0.5, 0], ["Ni", "2g", 0, 0.5, 0.6078], ["As", "1c", 0.5, 0.5, 0.5], ["As", "2g", 0, 0.5, 0.8708], ["P", "1d", 0, 0, 0.5]], "relaxed_in": "r²SCAN", "starting_structure": "a calculated one from the Alexandria database"}, "values": {"unscreened_plasma_energy_of_free_electrons_eV": 3.68, "least_unscreened_plasma_energy_over_polarisations_eV": 2.78, "polarisation_of_plasmon_and_onset": "across c", "lowest_plasmon_eV": 16.15, "interband_onset_eV": null, "reflectance_percent": {"450 nm": 44, "550 nm": 45, "633 nm": 47, "650 nm": 48}, "permittivity_at_633_nm": {"ε1": 1.7, "ε2": 15}, "interband_ε2": {"0.5 eV": 52, "0.75 eV": 45, "1 eV": 28, "1.25 eV": 19, "1.5 eV": 15, "2 eV": 14, "3 eV": 11, "5 eV": 8.5}, "colour_CIELAB": {"L*": 73, "a*": 0, "b*": 1, "C*": 1}, "sunlight_absorbed_by_an_opaque_piece_percent": 48, "daylight_through_a_10_nm_film_percent": 31, "width_of_hyperbolic_range_eV": 0.0, "absorption_of_a_small_sphere_in_water_um2_per_um3": {"400 to 700 nm": 17, "700 to 1350 nm": 7.3}, "mean_interband_ε2_from_800_to_2500_nm": 31}, "ground_state": {"method": "r²SCAN", "program": "dft", "energy_above_hull_meV_per_atom": 31, "magnetic_order": "none"}, "notes_on_the_results": {"notes": ["The free electrons' plasma energy is 3.68 eV (4.1 across c and 2.8 along c). The plasmon is given for light polarised across c, where the crystal conducts best. That polarisation's ε₁ first rises through zero at 1.45 eV, but with an ε₂ of 16 that is too damped to count as a plasmon. The lowest zero that is sharp, or has little loss, is the plasmon at 16.15 eV.", "Up to 8 eV, the mean ε₂ of the transitions between bands has local peaks of 12 at 4.3 eV and 9.9 at 6.1 eV. For light polarised across c, the ε₂ of the transitions between bands is already over 1 at 0.3 eV, the lowest energy that is looked at, so no onset is given. A clear window, in which it stays under 1 just above the plasmon, is looked for only where the plasmon lies under 5 eV.", "At 633 nm, by axis, ε is −0.13 + 16i across c and 5.5 + 12i along c. Depending on the polarisation, it reflects 50% across c and 40% along c, a contrast of 10 points.", "The absorption of a small sphere of it in water has no strong, clear peak between 0.5 and 5 eV, but rises to 55 μm² per μm³ by 5 eV. The sphere's plasmon needs ε₁ near −3.5 and a small ε₂.", "From 4.89 eV to 5.54 eV, ε₁ is negative for one polarisation and positive for another, and that is the widest of several such stretches. But to count as hyperbolic it has to be larger in size than ε₂ in both, and no such range is 0.05 eV wide. Within that stretch it comes nearest at 5.04 eV, where ε is −1.1 + 8.9i across c and 0.67 + 7.2i along c."]}, "run_times": {"this_property": ["r²SCAN single point with independent-particle optics (10 atoms, 384 k-points, 192-point k-mesh for the optics, 167 bands, k·p interpolation between the k-points): 2.4 min on 4 vCPUs (AMD EPYC)."]}}